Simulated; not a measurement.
{"formula": "CaSnO3", "space_group": "Pnma", "property": "dielectric response", "method": {"name": "r²SCAN perturbation theory, at 0 K", "program": "dft", "known_error": "In our tests against measurements, in r²SCAN, electronic permittivities of main-group and closed-shell compounds were typically 4% too high (65 crystals), and static ones under 20 were 4% off (85, mostly measured at room temperature)."}, "notes": ["The indices and the reflectance, at normal incidence, hold well below the gap and above the vibrations, and the polarisability is by Clausius and Mossotti's relation. A single permittivity is a mean over directions, and the single index and the reflectance follow from the mean electronic permittivity. The principal indices are listed lowest first, and the birefringence is their spread.", "Tensors have x along a and y in the plane of a and b, and a Born tensor is that of the atom at its site's listed position, with a row for each direction of the field. An element's sites are numbered in the structure's order.", "The listed frequencies are harmonic, at Γ and transverse, with each degenerate set given once. Stability away from Γ wasn't calculated.", "The values leave out spin–orbit coupling.", "The remaining notes are on the crystal's structure and ground state.", "The gap in r²SCAN is typically 20 to 30% too narrow, by our tests."], "structure": {"cell": {"a": 5.684, "b": 7.894, "c": 5.513}, "sites": [["Ca", "4c", 0.0533, 0.25, 0.4859], ["Sn", "4a", 0, 0, 0], ["O", "4c", 0.4615, 0.25, 0.6034], ["O", "8d", 0.2012, 0.5542, 0.6978]], "relaxed_in": "r²SCAN", "starting_structure": "a measured one from the Crystallography Open Database"}, "values": {"static_permittivity": 16.3, "electronic_permittivity": 3.94, "ionic_permittivity": 12.3, "refractive_index": 1.98, "principal_refractive_indices": [1.978, 1.985, 1.989], "birefringence": 0.011, "reflectance_below_the_gap": 0.109, "electronic_polarisability_Å3_per_formula_unit": 7.3, "static_permittivity_tensor": [[13.7, 0, 0], [0, 21.0, 0], [0, 0, 14.1]], "electronic_permittivity_tensor": [[3.96, 0, 0], [0, 3.91, 0], [0, 0, 3.94]], "born_charges_e": [{"site": "Ca", "mean": 2.42, "tensor": [[2.44, 0, 0.18], [0, 2.36, 0], [0.1, 0, 2.46]]}, {"site": "Sn", "mean": 4.23, "tensor": [[4.27, -0.02, -0.22], [-0.14, 4.21, -0.32], [0.26, 0.41, 4.2]]}, {"site": "O1", "mean": -2.22, "tensor": [[-1.76, 0, -0.15], [0, -2.92, 0], [-0.08, 0, -1.97]]}, {"site": "O2", "mean": -2.21, "tensor": [[-2.48, 0.1, 0.55], [0.09, -1.82, 0], [0.54, -0.02, -2.34]]}], "infrared_active_frequencies_cm-1": [112, 143, 149, 160, 195, 206, 220, 236, 239, 264, 272, 273, 302, 303, 322, 368, 374, 392, 424, 427, 493, 609, 616, 622, 641], "permittivity_that_each_adds": [1.9, 0.37, 0.11, 1.9, 1.18, 0.46, 0.06, 0.81, 0.76, 0.05, 0.03, 0.01, 1.88, 0.0, 0.06, 0.29, 0.81, 0.81, 0.03, 0.0, 0.08, 0.01, 0.29, 0.24, 0.19], "other_optical_frequencies_cm-1": [103, 153, 158, 172, 173, 174, 184, 187, 210, 223, 228, 255, 263, 264, 283, 300, 351, 356, 362, 369, 426, 436, 439, 473, 498, 499, 509, 605, 628, 683, 711, 725], "highest_polar_longitudinal_frequency_cm-1": 726}, "measured": ["Measured: static permittivity 14 (perovskite, ceramic, 293 K, at 1 MHz)."], "ground_state": {"method": "r²SCAN", "program": "dft", "energy_above_hull_meV_per_atom": 0, "magnetic_order": "none"}, "notes_on_the_results": {"notes": ["Of the 12.3 that the ions add to the mean permittivity, 1.90 comes from the vibration at 160 cm⁻¹ (kinetic energy 44% Ca, 34% Sn and 22% O), 1.90 from that at 112 cm⁻¹ (56% Sn and 37% O) and 1.88 from that at 302 cm⁻¹ (64% O and 29% Sn). The polar vibrations' mean frequency, weighted by what each adds and taken over inverse squares, is 186 cm⁻¹.", "The lowest optical vibration's kinetic energy is 55% Sn, 31% O and 14% Ca, and the highest one's 100% O.", "The structure's symmetry forbids piezoelectricity."]}, "run_times": {"this_property": ["r²SCAN DFPT Γ-point phonons, permittivity and Born charges with their ground state (20 atoms, 36 k-points, 144-point k-mesh for the field's response in a reduced basis): 4.4 min on 16 vCPUs (AMD EPYC)."]}}